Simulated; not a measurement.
{"formula": "Si7C", "space_group": "P-43m", "property": "thermal expansion", "method": {"name": "the quasi-harmonic approximation to first order (Grüneisen's relation), by finite displacements in r²SCAN", "program": "The DFT code for the forces and stresses, with our own scripts for the phonons and their sums", "known_error": "In our test of r²SCAN on 24 metals, mostly elements, the mean coefficient near 300 K was typically 10% from the measured one, and nine in ten were within 27%."}, "notes": ["The phonons are frozen waves at 5 special wavevectors, in supercells of up to 32 atoms, with the crystal pulled and pushed by up to 0.8%.", "The modes and the stiffness are kept as at 0 K, so above 300 K a real crystal's coefficient usually rises further than these do.", "The full quasi-harmonic approximation, which lets the crystal soften as it swells and here, as a simplification, takes each frequency as a straight line in the strain, is no surer than the first order.", "The listed modes are at the volume of 0 K, and their Grüneisen parameters are for pressure from all sides. A single mode's is less sure than a group's, above all at a low frequency.", "Left out are defects, melting and other changes of phase, and any anharmonicity beyond the modes' shift with strain.", "A mean coefficient is over the directions, and at one temperature unless a range is named. The bulk moduli are Reuss's bound. Those at 0 and 300 K are the static lattice's at those temperatures' volumes, so they have only the softening that comes from swelling. The modes are grouped by frequency, and their Grüneisen parameters are weighted by heat capacity. Those, the thermal pressures and any compliances are at the volume of 0 K with zero-point motion, and the mean coefficient is the thermal pressure over three times the modulus there.", "Wavevectors q are in the reciprocal axes of the conventional cell."], "structure": {"cell": {"a": 5.172}, "sites": [["Si", "3c", 0, 0.5, 0.5], ["Si", "4e", 0.2249, 0.2249, 0.2249], ["C", "1a", 0, 0, 0]], "relaxed_in": "r²SCAN", "starting_structure": "an ordered model of a disordered alloy, made by putting other elements into a structure from the Materials Project or the Crystallography Open Database and relaxing it with the learned potential PET-OMat"}, "values": {"mean_linear_expansion_at_300_K_1e-6_per_K": 3.3, "mean_linear_expansion_by_temperature_1e-6_per_K": {"100 K": 0.1, "200 K": 1.9, "300 K": 3.3, "400 K": 4.0, "500 K": 4.4, "700 K": 4.8, "1000 K": 5.0, "1300 K": 5.1}, "mean_linear_expansion_from_300_to_1000_K_1e-6_per_K": 4.6, "fully_quasi_harmonic_expansion_at_300_K_1e-6_per_K": 3.3, "mean_gruneisen_parameter_at_300_K": 0.6, "mean_frequency_by_third_of_the_modes_cm-1": {"lowest": 179, "middle": 400, "highest": 536}, "gruneisen_parameter_by_third_of_the_modes": {"lowest": -0.2, "middle": 1.0, "highest": 1.3}, "part_of_mean_expansion_by_third_of_the_modes_1e-6_per_K": {"lowest": -0.4, "middle": 1.8, "highest": 1.8}, "thermal_pressure_at_300_K_MPa_per_K": 1.1, "zero_point_swelling_percent_of_volume": 0.57, "volume_at_300_K_Å3_per_atom": 17.41, "density_at_300_K_g_per_cm3": 2.49, "static_bulk_modulus_GPa": 113, "bulk_modulus_at_0_K_GPa": 111, "bulk_modulus_at_300_K_GPa": 110, "heat_capacity_at_constant_pressure_at_300_K_J_per_K_mol_atoms": 19.0, "specific_heat_at_300_K_J_per_g_K": 0.727, "calculated_wavevectors": [{"at": "q = (1/4, 0, 0)", "percent_of_zone": 12.5, "modes_as_cm-1_and_gruneisen_parameter": [[92, 0.2], [92, 0.2], [139, 1.0], [176, -0.86], [176, -0.86], [210, -0.29], [210, -0.29], [210, -0.46], [220, -0.3], [378, 1.11], [406, 1.1], [422, 0.83], [426, 1.13], [426, 1.13], [480, 1.25], [487, 1.29], [487, 1.29], [490, 1.33], [498, 1.22], [498, 1.22], [514, 1.07], [588, 1.54], [588, 1.54], [606, 1.38]]}, {"at": "q = (1/4, 1/4, 0)", "percent_of_zone": 25.0, "modes_as_cm-1_and_gruneisen_parameter": [[103, -0.2], [133, 0.3], [178, -0.99], [187, 0.57], [196, -0.4], [205, -0.18], [208, 0.1], [213, 0.06], [255, 0.19], [352, 1.12], [364, 0.9], [399, 1.01], [414, 1.18], [450, 1.22], [474, 1.2], [485, 1.15], [491, 1.28], [494, 1.21], [499, 1.17], [506, 1.22], [508, 1.19], [586, 1.53], [589, 1.6], [607, 1.44]]}, {"at": "q = (1/2, 1/4, 0)", "percent_of_zone": 25.0, "modes_as_cm-1_and_gruneisen_parameter": [[156, -0.3], [158, -0.2], [183, -0.03], [185, 0.08], [199, 0.03], [209, -0.01], [245, 0.24], [245, 0.23], [261, 1.05], [307, 0.85], [349, 1.04], [371, 0.96], [413, 1.18], [429, 1.22], [481, 1.23], [486, 1.07], [489, 1.28], [498, 1.13], [503, 1.26], [503, 1.25], [510, 1.12], [587, 1.63], [587, 1.63], [609, 1.43]]}, {"at": "q = (1/2, 1/4, 1/4)", "percent_of_zone": 25.0, "modes_as_cm-1_and_gruneisen_parameter": [[132, -1.0], [149, -0.5], [160, -0.4], [176, 0.0], [182, 0.0], [188, -0.27], [217, 0.02], [230, 0.39], [296, 0.73], [334, 1.04], [364, 0.84], [390, 0.85], [421, 1.42], [435, 1.23], [484, 1.2], [493, 1.21], [493, 1.03], [497, 1.08], [501, 1.25], [503, 1.23], [507, 1.13], [588, 1.63], [589, 1.58], [606, 1.46]]}, {"at": "q = (1/2, 1/2, 1/4)", "percent_of_zone": 12.5, "modes_as_cm-1_and_gruneisen_parameter": [[129, -1.4], [152, -0.7], [152, -0.7], [156, -0.5], [162, -0.5], [180, -0.08], [185, 0.12], [185, 0.12], [327, 0.44], [380, 0.97], [380, 0.97], [383, 1.17], [431, 1.31], [463, 1.25], [476, 1.21], [476, 1.21], [494, 0.89], [497, 1.17], [506, 1.19], [506, 1.19], [509, 1.03], [589, 1.61], [589, 1.61], [603, 1.49]]}]}, "ground_state": {"method": "r²SCAN", "program": "dft", "energy_above_hull_meV_per_atom": 261, "magnetic_order": "none"}, "notes_on_the_results": {"notes": ["As a check, a set that samples the zone more coarsely (3 special wavevectors, in supercells of up to 32 atoms) gives a mean coefficient of 3.3 × 10⁻⁶/K and a mean Grüneisen parameter of 0.61. Both sets were chosen by the learned potentials PET-OMAD and PET-MAD, which give 1.0 and 3.1 × 10⁻⁶/K for the mean coefficient, on structures that the potentials relaxed and DFT didn't.", "In the coarser set of wavevectors, the Grüneisen parameters of the groups of modes differ by up to 0.01, and their mean frequencies by up to 1%.", "Modes with a negative Grüneisen parameter cancel 15% of what the rest adds to the mean coefficient. In the coarser set that share is 15%.", "In DFT the crystal has no imaginary mode at the wavevectors that were calculated for these numbers, near the volume that zero-point motion gives it. The electrons are smeared by 0.25 eV, which can hide an instability that comes from states near the Fermi level. The crystal is stable throughout the zone in the learned potentials PET-OMAD, PET-MAD and PET-OMat, on structures that the potentials relaxed and DFT didn't.", "A separate calculation of its harmonic spectrum, by frozen waves, found no imaginary mode at its own wavevectors."]}, "run_times": {"this_property": ["The learned potential PET-OMAD, relaxation, and quasi-harmonic phonons in supercells (8-atom unit cell): 74 s on 4 vCPUs (AMD EPYC).", "The learned potential PET-MAD, relaxation, and quasi-harmonic phonons in supercells (8-atom unit cell): 1.7 min on 4 vCPUs (AMD EPYC).", "The learned potential PET-OMat, relaxation, and quasi-harmonic phonons in supercells (8-atom unit cell): 75 s on 4 vCPUs (AMD EPYC).", "r²SCAN single point, 8 runs (8 atoms, 686 k-points): 7 to 13 s each on 4 vCPUs (AMD EPYC), summing to 85 s.", "r²SCAN single point, 56 runs (32 atoms): from 12 s (60 k-points) to 30 s (72 k-points) on 16 vCPUs (AMD EPYC), summing to 17 min.", "Together these used 4.9 vCPU-hours."]}}